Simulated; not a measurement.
{"formula": "SmAuGe", "space_group": "P6_3mc", "property": "surface energy and work function", "of": {"face": "(0 0 0 1)", "terminations": ["half a plane of Sm, with Au at 1.75 Å beneath it as cut", "half a plane of Sm, with Ge at 1.66 Å beneath it as cut"]}, "method": {"name": "r²SCAN on a slab", "program": "our DFT code", "known_error": "In our r²SCAN tests, work functions were 0.2 eV too low on average and up to 0.7 (37 faces of 16 crystals), and five elements' mean surface energies within 21% of measurement; compounds' are untested."}, "notes": ["The surface stress is rough: in our test on one face of a metal, it went from 0.8 to 1.9 N/m with the mesh and the thickness.", "The cut leaves half of one plane on each side, and a face that ends in a whole plane can have very different values.", "The cut breaks 17.6 Sm–Au (3.10 to 3.32 Å), 17.6 Sm–Ge (3.05 to 3.37 Å) and 5.9 Sm–Sm (3.86 Å) bonds per nm², for the two new faces together.", "The slab's two sides differ, so its energy and stress are their means, and any pair of numbers is in the order of the terminations.", "The slab is bare and stoichiometric. A learned potential (PET-OMat) chose its cut and starting positions, from which r²SCAN relaxed it, with its middle held. A reconstruction may have been missed, and no other thickness was tried.", "The values leave out spin–orbit coupling.", "The remaining notes are on the crystal's structure and ground state.", "Sm is calculated as trivalent, with its 4f electrons held in the core, so their moment and levels are left out. Its PAW file is pslibrary's, regenerated with an added f projector that was set by agreement with VASP.", "The ground state's values with spin–orbit coupling are our DFT code's without it, plus the changes that VASP finds in r²SCAN, since our DFT code can't add it with our PAW files that hold 4f electrons in the core."], "caution": "The crystal's structure or ground state is in some doubt; see the notes after the results.", "structure": {"cell": {"a": 4.435, "c": 7.713}, "sites": [["Sm", "2a", 0, 0, 0], ["Au", "2b", "1/3", "2/3", 0.2269], ["Ge", "2b", "1/3", "2/3", 0.7843]], "relaxed_in": "r²SCAN", "starting_structure": "a calculated one from the Materials Project", "slab": {"atoms": 24, "thickness_A": 15.4, "surface_cell": {"a": 4.44, "b": 7.68, "gamma": 90.0}}}, "values": {"mean_surface_energy_J_per_m2": 1.37, "work_function_eV": [2.22, 2.27], "mean_tensile_surface_stress_averaged_over_directions_N_per_m": 0.6, "outer_atoms_move_out_from_slab_middle_A": [{"Sm": -0.35}, {"Sm": -0.28}]}, "ground_state": {"method": "r²SCAN", "program": "our DFT code", "energy_above_hull_meV_per_atom": 0, "magnetic_order_without_4f_moments": "none"}, "notes_on_the_results": {"notes": ["Another cut of this face gives 1.42 J/m², as the mean of its two sides.", "The remaining notes are on the crystal's structure and ground state.", "Learned potentials relaxed some other structures of this formula and put them higher, and DFT didn't calculate them, so one may still be lower."]}, "run_times": {"this_property": ["The learned potential PET-OMat, first guess at the structure, which DFT may not use (6 atoms): 10 s on 4 vCPUs (AMD EPYC).", "The learned potential PET-OMat, screening and relaxations of candidate slabs, 3 runs (at most 112 atoms): from 32 s (1 face) to 6.6 min (13 faces) on 16 vCPUs (AMD EPYC), summing to 8.1 min.", "Our DFT code, r²SCAN relaxation in a fixed cell, 5 runs (cell with vacuum): from 15 s (12 atoms, 81 k-points, 4 steps) to 6.5 min (60 atoms, 20 k-points, 7 steps) on 16 vCPUs, summing to 11 min.", "Our DFT code, r²SCAN single point, 6 runs: from 28 s (12 atoms, 936 k-points) to 4.0 min (60 atoms, 35 k-points, cell with vacuum) on 16 vCPUs (AMD EPYC), summing to 9.3 min.", "Our DFT code, r²SCAN single point, 4 runs: from 21 s (6 atoms, 1,521 k-points) to 2.3 min (6 atoms, 1,560 k-points) on 4 vCPUs (AMD EPYC), summing to 5.2 min.", "Together these used 7.8 vCPU-hours.", "These runs were for 5 cuts of its faces together."]}}